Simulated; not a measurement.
{"subject": "a clean grain boundary", "material": "Cu (fcc)", "boundary": "Σ43 (335)[1-10] symmetric tilt boundary", "method": "Plane-wave PAW DFT in our DFT code, at 0 K, without vibrations or spin–orbit coupling. The cell is a periodic bicrystal of 44 atoms, with two equivalent boundaries about 12 Å apart. r²SCAN relaxed its atoms (to 0.01 eV/Å, from a shaken start in place of the program's test for saddles) and its third vector, with the other two held at r²SCAN's bulk lattice. The boundary's energy is the bicrystal's excess over the perfect crystal, on the same k-points in the plane. The work of separation is the energy to part one boundary into two faces in the same repeat, so it has no plastic work and no larger reconstruction. The faces are as the cut leaves them, and may keep part of the boundary. r²SCAN relaxed the faces on a coarser mesh, and their energy is on the bicrystal's. The values in PBEsol and RPBE are single points on r²SCAN's structures, scaled evenly to each method's own bulk volume. The bicrystal's mesh has 162 k-points, a Gaussian smearing of 0.15 eV is extrapolated to none, and the smooth cutoff's middle is 450 eV in r²SCAN, 450 eV in PBEsol and 450 eV in RPBE. The search for lower electronic states was on for these energies.", "search": "Potentials only proposed the structures. 2,898 trials, many with annealing, varied the grains' slide and the boundary's number of atoms, in repeats of up to 2 coincidence cells. Most ran on the learned potential NEP89, and the learned potential PET-MAD ranked the best. The first two searches, which were independent, ended on the same energy. r²SCAN relaxed 3 candidates, and this is the lowest that ended soundly, or the simplest within 0.003 J/m² plus 0.7% of it. The cut is the weakest that the potential found among 34 flat and wavy ones.", "lab_check": "This sort missed its lab check, of clean boundaries in metals. The median of three of our higher-energy boundaries stood for a polycrystal. The energies were measured hot, and ours are at 0 K. Works of separation are unchecked.", "our_tests": "These are of samples from all our crystals. Of 62 boundaries searched again, about three times as long and from other seeds, 4 fell by 3 to 5% in energy and no other by over 1%. In 30, grains 1.7 times as thick changed the energy by 1.3% on average (at most 6.5%), and the excess volume by 0.03 Å (10% of its mean). Relaxing 13 again, with no symmetry and the program's own tolerances and test for saddles, left 12 within 0.5%, while one grain of the other transformed. On six, VASP's r²SCAN was within 3% of our DFT code's in the work of separation, and in the energy within 4%, or 0.003 J/m² for a twin of 0.02.", "doubts": ["Some of these results are doubtful; see the notes after them."], "geometry": {"relation": "The upper grain is the lower one turned by 180° about the boundary's normal.", "disorientation_deg": 60.8, "lower_grain's_directions": {"x": "[1-10]", "y": "[55-6]"}, "r²SCAN_lattice_constants_A": [3.576, 3.576, 3.576], "in_series": ["symmetric tilt about [1-10], at 80.6° (the tilt angle, which is 0° on (001))"]}, "boundary_energy_J_m2": {"r²SCAN": 0.699, "PBEsol": 0.719, "RPBE": 0.56}, "work_of_separation_J_m2": {"r²SCAN": 2.85, "PBEsol": 3.0, "RPBE": 1.99}, "agreement": "The methods agree on the sign of the boundary's energy, and span 23% of r²SCAN's value. The methods agree on the sign of the work of separation, and span 35% of r²SCAN's value.", "r²SCAN_form": {"about": "A bond joins atoms within 3.05 Å. An atom is disturbed if its nearest shells, of twelve or more atoms, lie, as a root mean square, over a tenth of the shortest bond from their places in either grain. A hole's radius is the distance from its middle to the nearest nucleus. Counts are for one boundary.", "excess_volume_A3_per_A2": 0.1, "repeat_in_coincidence_cells": 1, "repeat's_area_A2": 21.0, "the_boundary's_plane_is": "no mirror or glide plane", "disturbed_atoms_per_nm2": 62.0, "net_bonds_missing_per_nm2": 9.5, "bonds_cut_in_separation_per_nm2": 57.3, "shortest_distances_A": {"bicrystal": {"Cu–Cu": 2.37}, "bulk": {"Cu–Cu": 2.53}}, "roomiest_hole's_radius_A": {"bicrystal": 1.93, "bulk": 1.79}}, "r²SCAN_sites": {"about": "The 12 most disturbed of the boundary's unlike sites, and then the bulk's.", "columns": ["element", "height_over_the_boundary_A", "in_each_repeat", "bonds", "shortest_bond_A", "mean_bond_A", "voronoi_volume_A3", "bader_charge_e"], "rows": [["Cu", -0.35, 1, 12, 2.48, 2.57, 12.1, 0.03], ["Cu", 0.1, 1, 11, 2.37, 2.48, 11.1, -0.04], ["Cu", -2.17, 1, 12, 2.37, 2.54, 11.6, 0.0], ["Cu", 0.85, 1, 11, 2.44, 2.48, 11.1, -0.04], ["Cu", -1.14, 1, 11, 2.44, 2.51, 11.8, -0.01], ["Cu", 0.99, 1, 12, 2.47, 2.59, 12.1, 0.04], ["Cu", 2.11, 1, 12, 2.41, 2.51, 10.9, -0.04], ["Cu", -2.74, 1, 11, 2.44, 2.51, 11.7, 0.0], ["Cu", -1.44, 1, 13, 2.52, 2.61, 12.1, 0.02], ["Cu", 2.03, 1, 12, 2.47, 2.57, 11.9, 0.03], ["Cu", 2.92, 1, 11, 2.44, 2.48, 11.1, -0.03], ["Cu", 3.32, 1, 12, 2.45, 2.56, 11.8, 0.02], ["Cu", "bulk", null, 12, 2.53, 2.53, 11.4, 0.0]]}, "r²SCAN_other_forms": [{"repeat_in_coincidence_cells": 1, "boundary_energy_J_m2": 0.707, "excess_volume_A3_per_A2": 0.15}, {"repeat_in_coincidence_cells": 1, "boundary_energy_J_m2": 0.726, "excess_volume_A3_per_A2": 0.03}], "r²SCAN_structure": {"about": "The relaxed bicrystal, in Cartesian Å. One boundary lies at z = 12.10, and the other at about 0.", "cell": [[2.528, 0.0, 0.0], [-1.264, 8.29, 0.0], [0.0, 0.0, 24.202]], "atoms": ["Cu 0.00 7.54 0.10", "Cu 0.00 3.67 0.85", "Cu 1.26 1.55 0.99", "Cu 0.00 5.87 2.03", "Cu 1.26 7.99 2.11", "Cu 1.26 3.91 2.92", "Cu 0.00 1.83 3.32", "Cu 0.00 8.07 4.16", "Cu 1.26 5.95 4.35", "Cu 0.00 3.85 5.04", "Cu 1.26 1.76 5.58", "Cu 1.26 7.91 6.26", "Cu 0.00 5.80 6.61", "Cu 1.26 3.69 7.20", "Cu 0.00 1.57 7.76", "Cu 0.00 7.74 8.43", "Cu 1.26 5.63 8.82", "Cu 0.00 3.50 9.36", "Cu 1.26 1.42 9.93", "Cu 1.26 7.50 10.66", "Cu 0.00 5.34 10.97", "Cu 0.00 2.85 11.75", "Cu 1.26 0.75 12.20", "Cu 1.26 4.62 12.95", "Cu 0.00 6.74 13.09", "Cu 1.26 2.42 14.13", "Cu 0.00 0.30 14.22", "Cu 0.00 4.38 15.03", "Cu 1.26 6.46 15.43", "Cu 1.26 0.22 16.26", "Cu 0.00 2.34 16.46", "Cu 1.26 4.44 17.14", "Cu 0.00 6.53 17.68", "Cu 0.00 0.38 18.36", "Cu 1.26 2.49 18.71", "Cu 0.00 4.60 19.30", "Cu 1.26 6.72 19.86", "Cu 1.26 0.55 20.53", "Cu 0.00 2.66 20.92", "Cu 1.26 4.78 21.46", "Cu 0.00 6.87 22.03", "Cu 0.00 0.79 22.76", "Cu 1.26 2.95 23.07", "Cu 1.26 5.44 23.86"]}, "notes_on_the_results": {"doubts": ["With all its atoms free, the cleaved cell's thin grains or its second boundary changed, and r²SCAN's work of separation was 2.59 J/m². So the half of it around that boundary was held, which can leave the work a few per cent high.", "On the final mesh the cleaved cell has a force of 0.4 eV/Å left, counting its held atoms.", "The grains are distorted even in their middles (an atom's neighbours lie up to 0.14 Å from their places), so the two boundaries interact. ", "Its other forms may differ from it only in their grains' thickness."]}, "run_times": ["search for the boundary's low forms, on the learned potential NEP89 (in LAMMPS) and the learned potential PET-MAD, 2 runs: 436 to 557 s each on 16 vCPUs (AMD EPYC).", "r²SCAN relaxation of the bulk, in our DFT code (1 atoms): 13 s on 16 vCPUs (AMD EPYC).", "r²SCAN relaxation of one form of the boundary, with single points of it and of the perfect crystal, in our DFT code, 3 runs (44 to 46 atoms): 91 to 175 s each on 16 vCPUs (AMD EPYC).", "r²SCAN single points of the bicrystal and the perfect crystal, in our DFT code, 3 runs (44 to 46 atoms): 392 to 678 s each on 16 vCPUs (AMD EPYC).", "search for the weakest cut, on the learned potential PET-MAD, 2 runs (44 atoms): 61 to 107 s each on 16 vCPUs (AMD EPYC).", "r²SCAN relaxation and single point of the cleaved cell, in our DFT code, 2 runs (44 atoms): 440 to 650 s each on 16 vCPUs (AMD EPYC).", "PBEsol relaxation of the bulk, in our DFT code (1 atoms): 12 s on 16 vCPUs (AMD EPYC).", "PBEsol single points of the bicrystal and the perfect crystal, in our DFT code (44 atoms): 180 s on 16 vCPUs (AMD EPYC).", "PBEsol single point of the cleaved cell, in our DFT code (44 atoms): 281 s on 16 vCPUs (AMD EPYC).", "RPBE relaxation of the bulk, in our DFT code (1 atoms): 13 s on 16 vCPUs (AMD EPYC).", "RPBE single points of the bicrystal and the perfect crystal, in our DFT code (44 atoms): 181 s on 16 vCPUs (AMD EPYC).", "RPBE single point of the cleaved cell, in our DFT code (44 atoms): 285 s on 16 vCPUs (AMD EPYC)."]}